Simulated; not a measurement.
{"formula": "SrVP", "space_group": "P4/nmm", "property": "Bader charges", "method": {"name": "r²SCAN+rVV10, with Bader's analysis of the density", "program": "our DFT code", "known_error": "In our tests on over 100 crystals, our DFT code's and VASP's mean charges of an element differed by 0.01 e in the median, and by about 0.3 e at most, in perchlorates, where our DFT code's match a calculation with all the electrons."}, "notes": ["A Bader charge is not an oxidation state: in a salt it's usually smaller, and in an alloy it also counts how the atoms share the space.", "Our own script averages the atoms' charges, and gives any maximum of the density on a bond between two like atoms of a non-metal or metalloid to those atoms.", "Electrons between the atoms, as in an electride, count as an atom's unless the density has a maximum there."], "caution": "The crystal's structure or ground state is in some doubt; see the notes after the results.", "structure": {"origin_choice": 2, "cell": {"a": 3.79, "c": 9.915}, "sites": [["Sr", "2c", 0.25, 0.25, 0.3045], ["V", "2a", 0.75, 0.25, 0], ["P", "2c", 0.25, 0.25, 0.8454]], "relaxed_in": "r²SCAN+rVV10", "starting_structure": "a calculated one from the Alexandria database"}, "values": {"mean_charges_e": {"Sr": 1.01, "V": 0.87, "P": -1.88}, "mean_basin_volumes_Å3": {"Sr": 30.7, "V": 11.9, "P": 28.6}}, "ground_state": {"method": "r²SCAN+rVV10", "program": "our DFT code", "energy_above_hull_meV_per_atom": 103, "magnetic_order": "antiferromagnetic"}, "notes_on_the_results": {"notes": ["The remaining notes are on the crystal's structure and ground state.", "Only some starts reach its moments, and DFT often gives such a metal moments that the real one lacks, so this one's may not be real."]}, "run_times": {"this_property": ["Our DFT code, r²SCAN+rVV10 single point with Bader charges (6 atoms, 784 k-points, spin-polarised): 16 s on 16 vCPUs (AMD EPYC)."]}}